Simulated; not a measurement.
{"formula": "Mn2Pt8Zn", "space_group": "C2/m", "property": "Bader charges", "method": {"name": "r²SCAN, with Bader's analysis of the density", "program": "our DFT code", "known_error": "In our tests on over 100 crystals, our DFT code's and VASP's mean charges of an element differed by 0.01 e in the median, and by about 0.3 e at most, in perchlorates, where our DFT code's match a calculation with all the electrons."}, "notes": ["Sites are numbered by element in the order of the structure's list, and are given only where an element's atoms differ by 0.05 e or more.", "A Bader charge is not an oxidation state: in a salt it's usually smaller, and in an alloy it also counts how the atoms share the space.", "Our own script averages the atoms' charges, and gives any maximum of the density on a bond between two like atoms of a non-metal or metalloid to those atoms.", "Electrons between the atoms, as in an electride, count as an atom's unless the density has a maximum there.", "The values leave out spin–orbit coupling.", "The remaining notes are on the crystal's structure and ground state.", "r²SCAN can give a metal moments that are too large, or that the real one lacks, and can choose the wrong order."], "values": {"mean_charges_e": {"Mn": 1.05, "Pt": -0.36, "Zn": 0.77}, "charges_of_unlike_sites_e": {"Pt1": -0.4, "Pt2": -0.36, "Pt3": -0.42, "Pt4": -0.27}, "mean_basin_volumes_Å3": {"Mn": 9.8, "Pt": 16.8, "Zn": 10.1}}, "structure": {"cell": {"a": 14.023, "b": 3.931, "c": 6.201, "beta": 105.83}, "sites": [["Mn", "4i", 0.2739, 0, 0.3559], ["Pt", "4i", 0.0955, 0, 0.4531], ["Pt", "4i", 0.18, 0, 0.9158], ["Pt", "4i", 0.3606, 0, 0.8091], ["Pt", "4i", 0.4539, 0, 0.2743], ["Zn", "2a", 0, 0, 0]], "relaxed_in": "r²SCAN", "starting_structure": "a calculated one from the Alexandria database"}, "ground_state": {"method": "r²SCAN", "program": "our DFT code", "energy_above_hull_meV_per_atom": 73, "magnetic_order": "antiferromagnetic"}, "run_times": {"this_property": ["Our DFT code, r²SCAN single point with Bader charges (11 atoms, 600 k-points, spin-polarised): 2.8 min on 16 vCPUs (Intel Xeon)."]}}